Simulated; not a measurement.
{"formula": "FeAuCl5", "space_group": "P-1", "property": "Bader charges", "method": {"name": "r²SCAN+U+rVV10 (U = 2.5 eV on Fe), with Bader's analysis of the density", "program": "our DFT code", "known_error": "In our tests on over 100 crystals, our DFT code's and VASP's mean charges of an element differed by 0.01 e in the median, and by about 0.3 e at most, in perchlorates, where our DFT code's match a calculation with all the electrons."}, "notes": ["Sites are numbered by element in the order of the structure's list, and are given only where an element's atoms differ by 0.05 e or more.", "A Bader charge is not an oxidation state: in a salt it's usually smaller, and in an alloy it also counts how the atoms share the space.", "Our own script averages the atoms' charges, and gives any maximum of the density on a bond between two like atoms of a non-metal or metalloid to those atoms.", "Electrons between the atoms, as in an electride, count as an atom's unless the density has a maximum there.", "The values leave out spin–orbit coupling.", "The remaining notes are on the crystal's structure and ground state.", "r²SCAN+U+rVV10 can choose the wrong magnetic order, or give one to a crystal that really has none."], "caution": "The crystal's structure or ground state is in some doubt; see the notes after the results.", "structure": {"cell": {"a": 6.552, "b": 6.91, "c": 8.925, "alpha": 74.87, "beta": 70.07, "gamma": 82.51}, "sites": [["Fe", "2i", 0.4584, 0.1996, 0.2358], ["Au", "1a", 0, 0, 0], ["Au", "1g", 0, 0.5, 0.5], ["Cl", "2i", 0.0379, 0.2848, 0.7569], ["Cl", "2i", 0.1738, 0.7814, 0.8275], ["Cl", "2i", 0.309, 0.935, 0.4057], ["Cl", "2i", 0.3732, 0.4547, 0.3706], ["Cl", "2i", 0.3811, 0.263, 0.0108]], "relaxed_in": "r²SCAN+U+rVV10 (U = 2.5 eV on Fe)", "starting_structure": "a calculated one from the Alexandria database"}, "values": {"mean_charges_e": {"Fe": 1.6, "Au": 0.71, "Cl": -0.46}, "charges_of_unlike_sites_e": {"Cl1": -0.39, "Cl2": -0.43, "Cl3": -0.53, "Cl4": -0.42, "Cl5": -0.54}, "mean_basin_volumes_Å3": {"Fe": 11.3, "Au": 22.6, "Cl": 29.8}}, "ground_state": {"method": "r²SCAN+U+rVV10", "program": "our DFT code", "energy_above_hull_meV_per_atom": 84, "magnetic_order": "antiferromagnetic"}, "notes_on_the_results": {"notes": ["The remaining notes are on the crystal's structure and ground state.", "The crystal's relaxation began in space group C2/c with 14 atoms in the primitive cell, and didn't keep that symmetry.", "The crystal comes out as a metal with its U, which suits insulators: a U favours moments, and an order of charges or orbitals that would open a gap can be missed."]}, "run_times": {"this_property": ["Our DFT code, r²SCAN+U+rVV10 single point with Bader charges (28 atoms, 150 k-points, spin-polarised): 4.9 min on 16 vCPUs (Intel Xeon)."]}}